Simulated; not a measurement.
{"formula": "Sr2PdSn2", "space_group": "C2/m", "property": "plasma frequency and Fermi velocity", "method": {"name": "r²SCAN", "program": "The DFT code and BoltzTraP2 26.3.1", "known_error": "In our tests on 28 metals, its plasma frequencies missed the measured ones by 13% in the median and were mostly too high, most of all in the magnets Fe and FeSn, at 1.7 and 2.6 times the measured."}, "notes": ["BoltzTraP2 interpolated the bands from 1667 irreducible k-points. The sums over the Fermi surface are at 300 K, without spin–orbit coupling. The plasma frequency is Drude's, unscreened. All electrons are taken to have one mean free path λ, which isn't calculated. Correlations that make electrons heavier are left out."], "structure": {"cell": {"a": 11.661, "b": 4.811, "c": 11.674, "beta": 117.8}, "sites": [["Sr", "4i", 0.0037, 0, 0.3306], ["Sr", "4i", 0.1883, 0, 0.1122], ["Pd", "4i", 0.2769, 0, 0.6491], ["Sn", "4i", 0.3428, 0, 0.4432], ["Sn", "4i", 0.4872, 0, 0.1201]], "relaxed_in": "r²SCAN", "starting_structure": "a calculated one from the Alexandria database"}, "values": {"plasma_frequency_eV": 2.96, "rms_fermi_velocity_1e5_m_per_s": 4.59, "resistivity_times_mean_free_path_1e-16_ohm_m2": 27.6, "lowest_plasma_frequency_eV": 2.21, "highest_plasma_frequency_eV": 3.7, "resistivity_times_mean_free_path_along_best_axis_1e-16_ohm_m2": 18.2, "resistivity_times_mean_free_path_along_worst_axis_1e-16_ohm_m2": 46.2}, "ground_state": {"method": "r²SCAN", "program": "dft", "energy_above_hull_meV_per_atom": 29, "magnetic_order": "none"}, "notes_on_the_results": {"notes": ["The plasma frequency is 3.70 eV along b, 2.77 at 9° from the normal to the bc plane and 2.21 at 9° from c, with a root mean square of 2.96. On their own k-mesh, these sums have 0.46 states per eV and atom at the Fermi level.", "The resistivity times λ is 18.2 × 10⁻¹⁶ Ω m² along b, 31.3 at 6° from the normal to the bc plane and 46.2 at 6° from c, with a harmonic mean of 27.6."]}, "run_times": {"this_property": ["r²SCAN single point with band energies, 7 runs (10 atoms, 192 k-points): from 12 s (bands at 82 k-points) to 55 s (bands at 1,667 k-points) on 16 vCPUs (AMD EPYC), summing to 3.7 min.", "BoltzTraP2, band interpolation and Boltzmann transport, 4 runs (10 atoms): from 2 s (5 bands, 82 irreducible k-points) to 15 s (6 bands, 1,667 irreducible k-points) on 4 vCPUs (AMD EPYC), summing to 23 s.", "Together these used 60 vCPU-minutes."]}}